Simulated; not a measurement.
{"formula": "Sc3CSe", "space_group": "P2_1/m", "property": "electric field gradients and quadrupole couplings", "method": {"name": "r²SCAN", "program": "dft", "known_error": "In our tests on 74 crystals, none a known magnet or with a U, 83 quadrupole couplings lay typically 10% from the measured ones, but small ones can be far off, and in four salts with nearly degenerate d orbitals Fe's Mössbauer splittings were mostly 1.6 to 3 times too large."}, "notes": ["The gradients are for atoms at rest. Vzz is the tensor's principal value of largest size. A coupling is the size of eQVzz/h, for the isotope's tabulated quadrupole moment Q (Stone, IAEA, INDC(NDS)-0833, 2021). A site's number counts its element's sites in the structure's order.", "The gradients are those of the magnetic state, whose order, uneven filling of the orbitals or slight distortion can give a site a gradient or an asymmetry that the structure's symmetry forbids. Where it makes a site's atoms differ, the largest is given. An NQR line leaves out the hyperfine field of that order, which would split it.", "The remaining notes are on the crystal's structure and ground state.", "r²SCAN can give a metal moments that are too large, or that the real one lacks, and can choose the wrong order."], "caution": "Some of these results are doubtful; see the notes after them.", "structure": {"cell": {"a": 6.474, "b": 3.446, "c": 8.589, "beta": 107.33}, "sites": [["Sc", "2e", 0.0666, 0.25, 0.3732], ["Sc", "2e", 0.2323, 0.25, 0.9253], ["Sc", "2e", 0.5823, 0.25, 0.3194], ["C", "2e", 0.1856, 0.25, 0.6488], ["Se", "2e", 0.7746, 0.25, 0.8222]], "relaxed_in": "r²SCAN", "starting_structure": "a calculated one from the Alexandria database"}, "values": {"sites": {"Sc1": {"Vzz_1e21_V_per_m2": -1.87, "asymmetry": 0.67, "Vzz_axis": "at 17° to its shortest bond (to C)", "isotope": "45Sc", "quadrupole_coupling_size_MHz": 9.95, "highest_NQR_line_MHz": 2.03}, "Sc2": {"Vzz_1e21_V_per_m2": -4.4, "asymmetry": 0.76, "Vzz_axis": "towards a neighbouring C", "isotope": "45Sc", "quadrupole_coupling_size_MHz": 23.4, "highest_NQR_line_MHz": 4.71}, "Sc3": {"Vzz_1e21_V_per_m2": 4.58, "asymmetry": 0.48, "Vzz_axis": "at 88° to its shortest bond (to C)", "isotope": "45Sc", "quadrupole_coupling_size_MHz": 24.4, "highest_NQR_line_MHz": 5.09}, "C": {"Vzz_1e21_V_per_m2": 0.63, "asymmetry": 0.22}, "Se": {"Vzz_1e21_V_per_m2": -6.54, "asymmetry": 0.17}}}, "ground_state": {"method": "r²SCAN", "program": "dft", "energy_above_hull_meV_per_atom": 74, "magnetic_order": "antiferromagnetic"}, "notes_on_the_results": {"notes": ["At C and Se, a coarser mesh of k-points may change the gradient by up to a quarter, or by 0.04 × 10²¹ V/m² where it is small.", "The remaining notes are on the crystal's structure and ground state.", "Another structure of this formula, one built by analogy with a form of Ti₃CSe, in space group Cmcm, lies 59 meV per atom below the crystal."]}, "run_times": {"this_property": ["r²SCAN single point with electric field gradients, 2 runs (20 atoms, spin-polarised): 2.4 min (240 k-points) and 4.3 min (504 k-points) on 16 vCPUs (Intel Xeon)."]}}